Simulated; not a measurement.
{"formula": "Ba2Ag3BiSb4", "space_group": "P-4m2", "property": "optical response and colour of a metal", "method": {"name": "r²SCAN+rVV10", "program": "dft", "known_error": "In our tests on 21 metals, its reflectance near 633 nm missed the measured one by 4 percentage points in the median, but by 19 to 28 in copper, TiN and AuAl₂, and in an earlier test by 38 in VN."}, "notes": ["The spectrum is that of independent particles, without local fields or spin–orbit coupling. The free electrons' damping isn't calculated, but taken as 0.1 eV. The transitions between bands are smeared by 0.1 eV, and their lifetimes, which would smooth peaks and dips, are left out.", "A reflectance is a flat surface's at normal incidence, and the colour is that of its mirror reflection in daylight. They and ε are means over polarisations. The film is free-standing and has that mean ε, and the sunlight is AM1.5G. The sphere is far smaller than the wavelength, and a value for a range is a mean over photon energy.", "r²SCAN+rVV10 puts the filled d bands of Ag too high, so any transitions from them begin too low, in a true metal by some tenths of an eV.", "The lowest plasmon is taken as the first energy at which ε₁ rises through zero with an ε₂ under 2, or under 5 if that zero is sharp. The strongest peak of energy loss can lie far higher. Over 8 eV ε₁ often grazes zero, so the plasmon can be many eV wide, and another zero could have counted. Its energy hasn't been tested against measurement."], "structure": {"cell": {"a": 5.137, "c": 11.127}, "sites": [["Ba", "2g", 0, 0.5, 0.267], ["Ag", "1a", 0, 0, 0], ["Ag", "2g", 0, 0.5, 0.6117], ["Bi", "1b", 0.5, 0.5, 0], ["Sb", "1c", 0.5, 0.5, 0.5], ["Sb", "1d", 0, 0, 0.5], ["Sb", "2g", 0, 0.5, 0.8591]], "relaxed_in": "r²SCAN+rVV10", "starting_structure": "a calculated one from the Alexandria database"}, "values": {"unscreened_plasma_energy_of_free_electrons_eV": 3.95, "least_unscreened_plasma_energy_over_polarisations_eV": 0.52, "polarisation_of_plasmon_and_onset": "across c", "lowest_plasmon_eV": 11.12, "interband_onset_eV": null, "reflectance_percent": {"450 nm": 50, "550 nm": 52, "633 nm": 49, "650 nm": 48}, "permittivity_at_633_nm": {"ε1": 7.1, "ε2": 19}, "interband_ε2": {"0.5 eV": 11, "0.75 eV": 8.4, "1 eV": 11, "1.25 eV": 13, "1.5 eV": 18, "2 eV": 19, "3 eV": 13, "5 eV": 6.5}, "colour_CIELAB": {"L*": 77, "a*": -2, "b*": 1, "C*": 2}, "sunlight_absorbed_by_an_opaque_piece_percent": 49, "daylight_through_a_10_nm_film_percent": 24, "width_of_hyperbolic_range_eV": 0.56, "absorption_of_a_small_sphere_in_water_um2_per_um3": {"400 to 700 nm": 15, "700 to 1350 nm": 6.1}, "mean_interband_ε2_from_800_to_2500_nm": 12}, "ground_state": {"method": "r²SCAN+rVV10", "program": "dft", "energy_above_hull_meV_per_atom": 94, "magnetic_order": "none"}, "notes_on_the_results": {"notes": ["The free electrons' plasma energy is 3.95 eV (4.8 across c and 0.5 along c). The plasmon is given for light polarised across c, where the crystal conducts best. That polarisation's ε₁ first rises through zero at 1.15 eV, but with an ε₂ of 13 that is too damped to count as a plasmon. The lowest zero that is sharp, or has little loss, is the plasmon at 11.12 eV.", "Up to 8 eV, the mean ε₂ of the transitions between bands has a local peak of 19 at 2.1 eV. For light polarised across c, the ε₂ of the transitions between bands is already over 1 at 0.3 eV, the lowest energy that is looked at, so no onset is given. A clear window, in which it stays under 1 just above the plasmon, is looked for only where the plasmon lies under 5 eV.", "At 633 nm, depending on the polarisation, it reflects 50% across c and 46% along c, a contrast of 5 points by the unrounded values.", "The absorption of a small sphere of it in water has no strong, clear peak between 0.5 and 5 eV, but rises to 81 μm² per μm³ by 5 eV. The sphere's plasmon needs ε₁ near −3.5 and a small ε₂.", "From 0.3 eV, the lowest energy that is looked at, to 0.86 eV the crystal is hyperbolic: ε₁ is negative for one polarisation and positive for another, and in both larger in size than ε₂. The loss matters least at 0.56 eV, where ε is −62 + 24i across c and 22 + 3.9i along c. Its upper end is set by the negative ε₁, and just beyond it ε is −13 + 14i across c."]}, "run_times": {"this_property": ["r²SCAN+rVV10 single point with independent-particle optics (10 atoms, 196 k-points, 98-point k-mesh for the optics, 167 bands, k·p interpolation between the k-points): 2.5 min on 4 vCPUs (Intel Xeon)."]}}